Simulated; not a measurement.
{"formula": "Pb3(AsO4)2", "space_group": "R-3m", "property": "elastic stiffness", "method": {"name": "r²SCAN, from the stresses under small strains with the atoms relaxed, at 0 K", "program": "dft", "known_error": "In our tests of r²SCAN on semiconductors and insulators without moments, the bulk modulus was typically 6% from the measured one (167 crystals), and the shear modulus 4%, mostly too high (57)."}, "notes": ["The values leave out spin–orbit coupling.", "The remaining notes are on the crystal's structure and ground state.", "The gap in r²SCAN is typically 20 to 30% too narrow, by our tests.", "With spin–orbit coupling a gap in r²SCAN is usually too narrow, so it needn't be nearer the real one than the gap without."], "caution": "Some of these results are doubtful; see the notes after them.", "values": {"bulk_modulus_GPa": null, "shear_modulus_GPa": null, "young_modulus_GPa": null, "poisson_ratio": null, "elastically_stable": null, "elastic_constants_GPa": null, "density_g_per_cm3": 7.92}, "measured": ["Measured on Pb3(AsO4)2 (phase not stated): density 7.8 g/cm³ (given as specific gravity).", "Measured on Pb3(AsO4)2 (phase not stated): density 7.8 g/cm³."], "structure": {"cell": {"a": 5.658, "c": 20.4}, "sites": [["Pb", "3a", 0, 0, 0], ["Pb", "6c", 0, 0, 0.2069], ["As", "6c", 0, 0, 0.4044], ["O", "6c", 0, 0, 0.3219], ["O", "18h", 0.1703, 0.8297, 0.0989]], "relaxed_in": "r²SCAN", "starting_structure": "a calculated one from the Materials Cloud three-dimensional crystals database, as copied in the data set Massive Atomic Diversity"}, "ground_state": {"method": "r²SCAN", "program": "dft", "energy_above_hull_meV_per_atom": 22, "magnetic_order": "none"}, "notes_on_the_results": {"notes": ["Two cells with opposite strains lie on average 0.31 meV per atom lower than they would if their stress were linear in the strain, so the stresses give no reliable elastic constants. That happens where the structure is a shallow saddle at 0 K, so that a small strain of either sign tips its atoms off their places.", "A linear fit to the stresses all the same gives, in GPa, C₁₁ = −19.0, C₁₂ = 119, C₁₃ = 14.4, C₃₃ = 112, C₄₄ = −18.8, C₁₄ = 57.9 (atoms relaxed under strains of about 1%, x along a and y in the plane of a and b). By those the crystal would be mechanically unstable, but such a fit can't show that it is. These numbers may be far off, and don't count as results.", "The remaining notes are on the crystal's structure and ground state.", "The crystal lies 22 meV per atom above another structure of this formula, a measured one (COD 8103732) in space group P2_1/c."]}, "run_times": {"this_property": ["r²SCAN relaxation in a fixed cell for the elastic constants, 5 runs (13 atoms, 108 k-points): from 9 s (1 step) to 61 s (8 steps) on 4 vCPUs, summing to 2.7 min."]}}